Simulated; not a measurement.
{"formula": "RbNaZrS3", "space_group": "C2/c", "property": "orbital make-up of the electronic states", "method": {"name": "r²SCAN+rVV10, with Löwdin's projections of the states", "program": "our DFT code", "known_error": "In our tests on 61 crystals, our DFT code and VASP agreed within 0.05 eV on a centre and 1 point on a share nine times in ten, but another choice of orbitals often changes a share by 10 to 60% of itself, and typically moves a centre by 0.1 eV, or by 0.3 for an early metal's d and 0.7 for a metal's p."}, "notes": ["Our DFT code projects the states on free atoms' orbitals, made orthogonal by Löwdin's method, and our own script averages over energy, so counts and shares are approximate.", "A shell's centre is the mean energy of the middle 80% of its filled states, over all its element's atoms, and its marks are the means around their 10% and 90% points. Its count includes its share of the bonds, so a formally empty shell has one too.", "Energies are from the valence-band top, and states are counted down to −17 eV. A shell may have gaps between its marks, so its centre is a mean and needn't be a level. Weight in a distant band can pull a mark far out, and the centre too.", "The shares of the highest filled and the lowest empty state are means over any states that are degenerate with them. Those within 0.3 eV can differ, since a flatter band nearby can outweigh that state.", "The rest of the states lies in shells that aren't named, such as most elements' outer s, or in no orbital, as between the atoms. Most metals' empty p shells aren't projected on, so their neighbours' counts and shares take in part of that weight.", "These states are calculated without spin–orbit coupling, which would split Rb 4p.", "The remaining notes are on the crystal's structure and ground state.", "The gap in r²SCAN+rVV10 is typically 20 to 30% too narrow, by our tests."], "structure": {"cell": {"a": 7.032, "b": 13.678, "c": 6.835, "beta": 101.37}, "sites": [["Rb", "4e", 0, 0.2437, 0.25], ["Na", "4e", 0, 0.9249, 0.25], ["Zr", "4e", 0, 0.5544, 0.25], ["S", "4e", 0, 0.727, 0.25], ["S", "8f", 0.2329, 0.4599, 0.5011]], "relaxed_in": "r²SCAN+rVV10", "starting_structure": "a calculated one, made by putting other elements into a structure from the Materials Project or the Crystallography Open Database and relaxing it with the learned potential PET-OMat"}, "values": {"filled_shells": {"Rb 4p": {"electrons_per_atom": 6.0, "centre_eV": -9.97, "lower_mark_eV": -10.2, "upper_mark_eV": -9.8}, "Zr 4d": {"electrons_per_atom": 2.6, "centre_eV": null, "lower_mark_eV": null, "upper_mark_eV": -1.1}, "S 3p": {"electrons_per_atom": 4.9, "centre_eV": -1.62, "lower_mark_eV": -3.0, "upper_mark_eV": -0.4}}, "shares_within_0.3_eV_of_the_valence_band_top_percent": {"S 3p": 95, "Zr 4d": 2, "the rest": 3}, "shares_within_0.3_eV_of_the_conduction_band_bottom_percent": {"Zr 4d": 74, "S 3p": 15, "the rest": 11}, "shares_of_the_highest_filled_state_percent": {"S 3p": 97, "Zr 4d": 1, "the rest": 2}, "shares_of_the_lowest_empty_state_percent": {"Zr 4d": 73, "S 3p": 15, "the rest": 12}}, "ground_state": {"method": "r²SCAN+rVV10", "program": "our DFT code", "energy_above_hull_meV_per_atom": 34, "magnetic_order": "none"}, "notes_on_the_results": {"notes": ["Part of Zr 4d lies far down, among the s bands, which pull its lower mark down to −8.9 eV, and can pull its centre too, which comes out at −2.62 eV, so neither is given as a value.", "The highest energy at which Rb 4p holds most of the states is −9.67 eV, and the next band begins 6.10 eV above that."]}, "run_times": {"this_property": ["Our DFT code, r²SCAN+rVV10 single point with density of states (12 atoms, 4×4×4 k-mesh, 9×9×9 k-mesh for the density of states): 47 s on 16 vCPUs (Intel Xeon)."]}}